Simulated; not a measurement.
{"formula": "Sr2MnAs2", "space_group": "Cmc2_1", "property": "dielectric response", "method": {"name": "r²SCAN+rVV10 finite displacements for the vibrations and the Born charges, by forces and Berry phases, and HSE06 perturbation theory for the electronic permittivity, at 0 K, in its magnetic order and averaged over that order's domains", "program": "dft", "known_error": "In our tests of this method on magnetic insulators in which HSE06 gave a value, most of them with a U, the electronic permittivity was typically 5% from the measured one (12 crystals, whose mean errors reached 10%), and the static one typically 7% (15, many measured at room temperature, whose mean errors reached 21%)."}, "notes": ["Perturbation theory here doesn't take r²SCAN with spin, so the electronic permittivity is HSE06's, on the same structure.", "The indices and the reflectance, at normal incidence, hold well below the gap and above the vibrations, and the polarisability is by Clausius and Mossotti's relation. A single permittivity is a mean over directions, and the single index and the reflectance follow from the mean electronic permittivity. The principal indices are listed lowest first, and the birefringence is their spread.", "Tensors have x along a and y in the plane of a and b, and a Born tensor is that of the atom at its site's listed position, with a row for each direction of the field. An element's sites are numbered in the structure's order.", "The listed frequencies are harmonic, at Γ and transverse, with each degenerate set given once. Stability away from Γ wasn't calculated.", "The static permittivity is for a cell that keeps its shape, so it leaves out any part from a piezoelectric strain.", "The remaining notes are on the crystal's structure and ground state.", "Without a U, the gap in r²SCAN+rVV10 of a compound with moments on an open d shell can be several times too narrow.", "r²SCAN+rVV10 can choose the wrong magnetic order, or give one to a crystal that really has none."], "caution": "Some of these results are doubtful; see the notes after them.", "structure": {"cell": {"a": 4.381, "b": 16.421, "c": 7.649}, "sites": [["Sr", "4a", 0, 0.0361, 0], ["Sr", "4a", 0, 0.2063, 0.331], ["Mn", "4a", 0, 0.4076, 0.1433], ["As", "4a", 0, 0.1663, 0.7215], ["As", "4a", 0, 0.44, 0.7976]], "relaxed_in": "r²SCAN+rVV10", "starting_structure": "a calculated one from the Alexandria database"}, "values": {"static_permittivity": 13.9, "electronic_permittivity": 7.89, "ionic_permittivity": 5.99, "refractive_index": 2.81, "principal_refractive_indices": [2.75, 2.827, 2.847], "birefringence": 0.097, "reflectance_below_the_gap": 0.225, "electronic_polarisability_Å3_per_formula_unit": 22.9, "static_permittivity_tensor": [[13.4, 0, 0], [0, 14.3, 0], [0, 0, 13.9]], "electronic_permittivity_tensor": [[8.1, 0, 0], [0, 7.56, 0], [0, 0, 7.99]], "born_charges_e": [{"site": "Sr1", "mean": 2.03, "tensor": [[2.26, 0, 0], [0, 1.38, -0.15], [0, -0.18, 2.44]]}, {"site": "Sr2", "mean": 2.37, "tensor": [[2.18, 0, 0], [0, 3.02, -0.61], [0, -0.59, 1.91]]}, {"site": "Mn", "mean": 1.54, "tensor": [[1.85, 0, 0], [0, 1.2, -0.09], [0, 0.29, 1.56]]}, {"site": "As1", "mean": -2.95, "tensor": [[-3.49, 0, 0], [0, -2.86, -0.26], [0, -0.06, -2.5]]}, {"site": "As2", "mean": -2.99, "tensor": [[-2.81, 0, 0], [0, -2.75, 0.58], [0, 0.41, -3.42]]}], "infrared_active_frequencies_cm-1": [78, 83, 87, 93, 98, 116, 117, 117, 123, 134, 140, 145, 152, 161, 162, 164, 168, 172, 184, 189, 202, 219], "permittivity_that_each_adds": [0.08, 0.1, 0.08, 0.01, 0.0, 0.06, 0.08, 0.52, 0.21, 0.9, 0.46, 0.01, 0.11, 0.2, 1.03, 0.03, 1.12, 0.43, 0.05, 0.05, 0.0, 0.46], "other_optical_frequencies_cm-1": [77, 103, 124, 140, 219], "highest_polar_longitudinal_frequency_cm-1": 245}, "ground_state": {"method": "r²SCAN+rVV10", "program": "dft", "energy_above_hull_meV_per_atom": 30, "magnetic_order": "antiferromagnetic"}, "notes_on_the_results": {"notes": ["Of the 5.99 that the ions add to the mean permittivity, 1.12 comes from the vibration at 168 cm⁻¹ (kinetic energy 62% As, 23% Sr and 16% Mn), 1.03 from that at 162 cm⁻¹ (57% As and 43% Sr) and 0.90 from that at 134 cm⁻¹ (47% As, 42% Sr and 10% Mn). The lowest vibration that adds 0.1 or more is at 83 cm⁻¹ (49% Sr, 27% As and 24% Mn), and adds 0.10. The polar vibrations' mean frequency, weighted by what each adds and taken over inverse squares, is 145 cm⁻¹.", "The lowest optical vibration's kinetic energy is 67% Sr and 25% As, and the highest one's 61% Mn and 37% As.", "Where the gap without exact exchange is narrow or closed, as it is here, HSE06's electronic permittivity can be far off.", "For comparison, the crystal was relaxed again and calculated wholly in PBEsol, with a U of 3.9 eV on Mn, without dispersion forces. Its volume there is 0.1% smaller. Its gap on the k-mesh is then 1.20 eV. That gives a mean electronic permittivity of 9.30 and a static one of 15.7, with the lowest vibration at 75 cm⁻¹. That relaxation, and any run in PBEsol with phonons or Berry phases, count in this record's times, but not in its values.", "The remaining notes are on the crystal's structure and ground state.", "The crystal lies 30 meV per atom above another structure of this formula, one from Alexandria in space group Ibam."]}, "run_times": {"this_property": ["r²SCAN+rVV10 finite-difference Γ-point phonons with their ground state (20 atoms, 40 k-points, spin-polarised): 24 min on 16 vCPUs (Intel Xeon).", "r²SCAN+rVV10 single point with Berry-phase polarisation, 31 runs (20 atoms, 5×5×5 k-mesh, spin-polarised): 46 s to 4.5 min each on 16 vCPUs, summing to 73 min.", "HSE06 single point (20 atoms, 18 k-points, spin-polarised): 2.3 min on 16 vCPUs (Intel Xeon).", "HSE06 DFPT permittivity and Born charges with their ground state (20 atoms, 18 k-points, further k-points of its own for the field's response, spin-polarised): 48 min on 32 vCPUs (Intel Xeon).", "PBEsol+U single point (20 atoms, 3×3×3 k-mesh, spin-polarised): 40 s on 4 vCPUs (Intel Xeon).", "PBEsol+U single point (20 atoms, 80 k-points, spin-polarised): 39 s on 16 vCPUs (Intel Xeon).", "PBEsol+U relaxation (20 atoms, 3×3×3 k-mesh, spin-polarised, 5 steps): 28 s on 16 vCPUs (Intel Xeon).", "PBEsol+U single point with band energies, 2 runs (20 atoms, 80 k-points, spin-polarised): 29 s (bands at 10 k-points) and 85 s (bands at 69 k-points) on 16 vCPUs (Intel Xeon).", "PBEsol+U DFPT Γ-point phonons, permittivity and Born charges with their ground state (20 atoms, 40 k-points, further k-points of its own for the field's response, spin-polarised): 6.8 min on 16 vCPUs (Intel Xeon).", "Together these used 55 vCPU-hours."]}}